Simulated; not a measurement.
{"formula": "Tm2Ti2O7", "space_group": "Fd-3m", "property": "phonon spectrum", "method": {"name": "harmonic phonons by finite displacements in r²SCAN", "program": "Our DFT code for the forces and phonopy 4.13 for the interpolation, with our own scripts for the force constants and sums", "known_error": "In our tests of r²SCAN on insulators without moments, the highest optical frequency at Γ, without any longitudinal shift, was typically 1.3% from the measured one (91 crystals) and the entropy at 298 K 1.2% (62), with nine in ten within about 6 and 4%, but one soft polar mode was 30% too low."}, "notes": ["The force constants are from frozen waves at 3 distinct wavevectors, on a superlattice that is at least 14 Å across.", "The LO–TO splitting is from Born charges and ε∞ found by perturbation theory in our DFT code with r²SCAN.", "The sums over the modes are given whether or not the crystal survives to each temperature, and leave out anharmonicity and thermal expansion.", "The sums also lack the part of the 4f electrons that are held in the core.", "An instability between the calculated wavevectors could be missed, as could a weak one to a uniform strain.", "The Debye temperature is that of a Debye spectrum with the same mean frequency, and can lie far from the usual one, which rests on the sound waves.", "The dispersion's lines are in the reciprocal axes of the conventional cell, and run from Γ up to the wave that doubles the primitive cell. A point with * is interpolated, which is least sure for the lowest branches, and can make a real mode imaginary. At ζ = 0 the longitudinal modes have their shift for that direction.", "Our tests of these vibrations against measurement had no crystal with a partly filled 4f shell in the core.", "The remaining notes are on the crystal's structure and ground state.", "A real form can lie above another if it is made at high pressure or temperature. DFT can also misrank two forms, as r²SCAN puts rutile above anatase, and hcp Co above bcc.", "Tm is calculated as trivalent, with its 4f electrons held in the core, so their moment and levels are left out. Its PAW file is pslibrary's, regenerated with an added f projector that was set by agreement with VASP.", "Tm's empty 4f level may really lie below the conduction band, and narrow the gap.", "The gap in r²SCAN is usually too narrow, unless a real 4f level lies inside it."], "structure": {"origin_choice": 2, "cell": {"a": 9.996}, "sites": [["Tm", "16c", 0, 0, 0], ["Ti", "16d", 0.5, 0.5, 0.5], ["O", "8a", 0.125, 0.125, 0.125], ["O", "48f", 0.4176, 0.125, 0.125]], "relaxed_in": "r²SCAN", "starting_structure": "a calculated one from the Materials Project"}, "values": {"has_imaginary_modes": false, "highest_frequency_cm-1": 831, "optical_frequencies_at_gamma_cm-1": [18, 18, 18, 61, 61, 63, 63, 63, 64, 64, 64, 93, 93, 93, 158, 158, 158, 174, 174, 226, 226, 226, 235, 263, 263, 263, 305, 305, 305, 310, 310, 310, 334, 334, 370, 375, 375, 375, 411, 439, 439, 439, 455, 455, 455, 488, 488, 515, 552, 552, 552, 565, 565, 565, 584, 584, 584, 608, 608, 608, 802, 802, 802], "frequencies_at_zone_boundary_cm-1": {"L": [23, 48, 48, 50, 50, 61, 63, 63, 70, 70, 93, 114, 114, 156, 168, 168, 175, 175, 198, 205, 205, 216, 219, 228, 228, 263, 278, 287, 287, 293, 293, 294, 323, 323, 335, 366, 371, 371, 374, 374, 394, 399, 399, 420, 444, 444, 467, 467, 470, 483, 485, 485, 567, 570, 594, 594, 599, 599, 606, 607, 611, 611, 710, 809, 809, 821], "X": [36, 36, 47, 47, 55, 55, 60, 60, 97, 97, 112, 112, 142, 142, 168, 168, 198, 198, 212, 212, 217, 217, 222, 222, 256, 256, 283, 283, 291, 291, 313, 313, 323, 323, 355, 355, 360, 360, 380, 380, 389, 389, 422, 422, 428, 428, 434, 434, 480, 480, 483, 483, 577, 577, 582, 582, 606, 606, 607, 607, 616, 616, 767, 767, 819, 819]}, "dispersion_cm-1": {"(ζ, 0, 0)": {"ζ = 0": [0, 0, 0, 18, 18, 18, 61, 61, 63, 63, 64, 64, 64, 74, 93, 93, 134, 158, 158, 174, 174, 215, 226, 226, 235, 263, 263, 263, 305, 305, 305, 310, 310, 310, 312, 334, 334, 370, 375, 375, 411, 438, 439, 439, 455, 455, 455, 488, 488, 515, 543, 552, 552, 565, 565, 565, 584, 584, 584, 608, 608, 608, 735, 802, 802, 802], "ζ = 1/2*": [29, 29, 29, 39, 39, 58, 64, 64, 77, 81, 106, 106, 133, 154, 154, 157, 170, 170, 170, 178, 179, 215, 215, 215, 217, 258, 258, 283, 295, 301, 305, 305, 308, 335, 340, 340, 354, 354, 356, 372, 401, 433, 438, 443, 443, 445, 445, 454, 478, 496, 509, 509, 570, 576, 578, 578, 596, 596, 599, 600, 613, 613, 739, 796, 810, 810], "ζ = 1": [36, 36, 47, 47, 55, 55, 60, 60, 97, 97, 112, 112, 142, 142, 168, 168, 198, 198, 212, 212, 217, 217, 222, 222, 256, 256, 283, 283, 291, 291, 313, 313, 323, 323, 355, 355, 360, 360, 380, 380, 389, 389, 422, 422, 428, 428, 434, 434, 480, 480, 483, 483, 577, 577, 582, 582, 606, 606, 607, 607, 616, 616, 767, 767, 819, 819]}, "(ζ, ζ, 0)": {"ζ = 0": [0, 0, 0, 18, 18, 18, 61, 61, 63, 63, 64, 64, 64, 74, 93, 93, 134, 158, 158, 174, 174, 215, 226, 226, 235, 263, 263, 263, 305, 305, 305, 310, 310, 310, 312, 334, 334, 370, 375, 375, 411, 438, 439, 439, 455, 455, 455, 488, 488, 515, 543, 552, 552, 565, 565, 565, 584, 584, 584, 608, 608, 608, 735, 802, 802, 802], "ζ = 1/2*": [27, 40, 51, 51, 52, 58, 60, 62, 82, 112, 114, 141, 148, 152, 161, 162, 173, 177, 181, 195, 202, 208, 231, 234, 242, 247, 256, 274, 281, 290, 308, 312, 314, 325, 339, 358, 361, 369, 369, 371, 390, 407, 409, 425, 433, 452, 460, 462, 475, 485, 488, 490, 567, 574, 589, 590, 594, 598, 607, 607, 611, 615, 725, 792, 810, 828], "ζ = 1": [36, 36, 47, 47, 55, 55, 60, 60, 97, 97, 112, 112, 142, 142, 168, 168, 198, 198, 212, 212, 217, 217, 222, 222, 256, 256, 283, 283, 291, 291, 313, 313, 323, 323, 355, 355, 360, 360, 380, 380, 389, 389, 422, 422, 428, 428, 434, 434, 480, 480, 483, 483, 577, 577, 582, 582, 606, 606, 607, 607, 616, 616, 767, 767, 819, 819]}, "(ζ, ζ, ζ)": {"ζ = 0": [0, 0, 0, 18, 18, 18, 61, 61, 63, 63, 64, 64, 64, 74, 93, 93, 134, 158, 158, 174, 174, 215, 226, 226, 235, 263, 263, 263, 305, 305, 305, 310, 310, 310, 312, 334, 334, 370, 375, 375, 411, 438, 439, 439, 455, 455, 455, 488, 488, 515, 543, 552, 552, 565, 565, 565, 584, 584, 584, 608, 608, 608, 735, 802, 802, 802], "ζ = 1/4*": [20, 38, 38, 42, 42, 63, 63, 63, 65, 65, 73, 108, 108, 126, 156, 156, 159, 173, 173, 176, 176, 209, 209, 219, 236, 238, 276, 276, 291, 291, 292, 314, 322, 322, 324, 352, 352, 366, 366, 369, 402, 432, 436, 436, 444, 444, 460, 471, 471, 497, 518, 518, 560, 566, 585, 585, 591, 591, 593, 607, 610, 610, 724, 806, 806, 812], "ζ = 1/2": [23, 48, 48, 50, 50, 61, 63, 63, 70, 70, 93, 114, 114, 156, 168, 168, 175, 175, 198, 205, 205, 216, 219, 228, 228, 263, 278, 287, 287, 293, 293, 294, 323, 323, 335, 366, 371, 371, 374, 374, 394, 399, 399, 420, 444, 444, 467, 467, 470, 483, 485, 485, 567, 570, 594, 594, 599, 599, 606, 607, 611, 611, 710, 809, 809, 821]}}, "density_of_states": {"bin_width_cm-1": 50, "percent_of_modes": [6, 8, 7, 9, 8, 8, 8, 9, 7, 8, 1, 9, 6, 0, 1, 1, 3]}, "mean_frequency_cm-1": 342, "mean_frequency_by_element_cm-1": {"Tm": 104, "Ti": 281, "O": 427}, "debye_temperature_of_the_mean_frequency_K": 656, "widest_gap_cm-1": 92, "branch_groups": [{"branches": 62, "range_cm-1": [0, 618], "kinetic_energy_percent": {"O": 62, "Tm": 19, "Ti": 19}}, {"branches": 4, "range_cm-1": [710, 831], "kinetic_energy_percent": {"O": 93}}], "zero_point_energy_meV_per_atom": 63.6, "vibrational_free_energy_meV_per_atom": {"50 K": 63, "100 K": 60, "200 K": 49, "298 K": 29, "600 K": -66, "1000 K": -248}, "vibrational_entropy_J_per_K_mol_atoms": {"50 K": 2.9, "100 K": 7.1, "200 K": 15.3, "298 K": 22.3, "600 K": 37.4, "1000 K": 49.6}, "isochoric_heat_capacity_J_per_K_mol_atoms": {"50 K": 4.1, "100 K": 8.6, "200 K": 15.6, "298 K": 19.3, "600 K": 23.2, "1000 K": 24.3}, "isochoric_specific_heat_at_298_K_J_per_g_K": 0.39, "mean_on_site_force_constant_N_per_m": {"Tm": 190, "Ti": 296, "O": 204}, "rms_displacement_along_one_axis_at_298_K_Å": {"Tm": 0.119, "Ti": 0.096, "O": 0.078}, "rms_displacement_along_one_axis_at_0_K_Å": {"Tm": 0.04, "Ti": 0.045, "O": 0.056}}, "ground_state": {"method": "r²SCAN", "program": "our DFT code", "energy_above_hull_meV_per_atom": 16, "magnetic_order_without_4f_moments": "none"}, "notes_on_the_results": {"notes": ["The optical frequencies at Γ are without the shift of the longitudinal modes, which takes none above the highest.", "The zone's boundary is listed only where a wave doubles the cell. The softest mode there has 100% of its kinetic energy on Tm, and moves the atoms mostly across the wavevector. Tm moves furthest.", "The remaining notes are on the crystal's structure and ground state.", "The crystal lies 16 meV per atom above another structure of this formula, one from the Materials Project in space group P2_1."]}, "run_times": {"this_property": ["Our DFT code, r²SCAN single point (22 atoms, 4×4×4 k-mesh): 11 s on 4 vCPUs (AMD EPYC).", "Our DFT code, r²SCAN single point, 19 runs: from 8 s (22 atoms, 4×4×4 k-mesh) to 29 s (44 atoms, 32 k-points) on 16 vCPUs (AMD EPYC), summing to 5.5 min.", "Our DFT code, r²SCAN DFPT permittivity and Born charges with their ground state (22 atoms, 4×4×4 k-mesh, 6×6×6 k-mesh for the field's response in a reduced basis): 2.2 min on 16 vCPUs (AMD EPYC).", "phonopy, phonon spectrum and thermal properties from given force constants (22 atoms): 5 s on 4 vCPUs (AMD EPYC).", "phonopy, phonon density of states from given force constants (22 atoms): 3 s on 4 vCPUs (AMD EPYC).", "phonopy, phonon dispersion from given force constants (22 atoms): 3 s on 4 vCPUs (AMD EPYC).", "Together these used 2.1 vCPU-hours."]}}